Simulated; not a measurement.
{"formula": "KCdP", "space_group": "P4/nmm", "property": "relaxed structure and formation energy", "method": {"name": "r²SCAN+rVV10", "program": "dft"}, "notes": ["A learned potential took the relaxation's first steps, and DFT finished it. No distortion of lower symmetry was looked for, except any that an order of spins or orbitals brings, so the crystal may be unstable against one.", "The hull is built from a list of measured and predicted phases of these elements, in the same method. Most of those were relaxed by a learned potential and then loosely by DFT, which in a few left the potential's cell as it was.", "The formation energy is relative to bcc K, hcp Cd and black P (measured enthalpies usually start from red P or else from white P, which lies higher)."], "caution": "Some of these results are doubtful; see the notes after them.", "structure": {"origin_choice": 2, "cell": {"a": 4.443, "c": 7.684}, "sites": [["K", "2c", 0.25, 0.25, 0.3539], ["Cd", "2a", 0.75, 0.25, 0], ["P", "2c", 0.25, 0.25, 0.7962]], "relaxed_in": "r²SCAN+rVV10", "before_relaxation": {"source": "a calculated one, made by putting other elements into a structure from the Materials Project or the Crystallography Open Database and relaxing it with the learned potential PET-OMat", "space_group": "P4/nmm", "origin_choice": 2, "cell": {"a": 4.515, "c": 7.812}, "sites": [["K", "2c", 0.25, 0.25, 0.3513], ["Cd", "2a", 0.75, 0.25, 0], ["P", "2c", 0.25, 0.25, 0.7983]]}}, "values": {"formation_energy_eV_per_atom": -0.481, "energy_above_hull_meV_per_atom": 0, "cohesive_energy_eV_per_atom": 2.41, "band_gap_eV": 1.02, "gap_is_direct": false, "least_direct_gap_eV": 1.05, "density_g_per_cm3": 4.0, "volume_Å3_per_atom": 25.28, "magnetic_order": "none", "dimensions_of_bonding": 3, "is_polar": false, "nearest_neighbours_Å": {"Cd–P": 2.72, "K–P": 3.35}, "neighbours": {"K": "5 P (4 at 3.35 and 1 at 3.40 Å) and 4 Cd at 3.51 Å", "Cd": "4 P at 2.72 Å, 4 Cd at 3.14 Å and 4 K at 3.51 Å [CdP₄ tetrahedron]", "P": "4 Cd at 2.72 Å and 5 K (4 at 3.35 and 1 at 3.40 Å)"}, "shortest_distances_of_other_pairs_Å": {"K–K": 3.86}, "lowest_mixture_of_other_formulas": [{"formula": "KP", "space_group": "P2_12_12_1", "share_of_atoms": 0.513, "formation_energy_eV_per_atom": -0.561, "structure_is_from": "the Materials Project"}, {"formula": "KCd13", "space_group": "Fm-3c", "share_of_atoms": 0.359, "formation_energy_eV_per_atom": -0.08, "structure_is_from": "the Materials Project"}, {"formula": "K2P3", "space_group": "Fddd", "share_of_atoms": 0.128, "formation_energy_eV_per_atom": -0.56, "structure_is_from": "the Materials Project"}], "energy_above_that_mixture_meV_per_atom": -93}, "notes_on_the_results": {"notes": ["Through its 4 P, Cd shares edges with 4 Cd, and corners with 4 Cd (Cd–P–Cd 110°). That count leaves out K.", "An estimate puts this formula's other structure higher. It rests on a stored DFT result in the DFT code's r²SCAN, shifted by a fit to the scale of the DFT code's r²SCAN+rVV10. Only the shift depends on a structure that a learned potential relaxed. The nearest is in space group P6_3/mmc, and is estimated to lie about 15 meV per atom higher.", "The relaxed crystal is itself among the listed phases, one built by analogy with a form of KCdAs.", "No moments survive from a start with parallel spins.", "The band gap is indirect, from Z to Γ. The least direct gap lies at Γ.", "At its size, the gap in r²SCAN+rVV10 is typically 20 to 40% too narrow, by our tests, and can be under half the real one."], "on_the_method": {"known_error": "On compounds with a large volume per atom in our tests, it missed measured formation enthalpies by 0.06 eV per atom and volumes by 1.7% on average. Its competing phases and elements may have used any of our builds. Put on one zero, their energies agreed within 0.13 meV per atom in nine of ten, but about one magnetic run in fifty ended in another state."}}, "run_times": {"relaxation_and_ground_state": ["The learned potential PET-MAD, first guess at the structure, which DFT may not use (6 atoms): 10 s on 4 vCPUs (AMD EPYC).", "r²SCAN+rVV10 single point, 2 runs (6 atoms): 4 s (75 k-points, spin-polarised) and 8 s (294 k-points) on 4 vCPUs (AMD EPYC).", "r²SCAN+rVV10 relaxation (6 atoms, 75 k-points, 5 steps): 4 s on 4 vCPUs (AMD EPYC).", "r²SCAN+rVV10 single point with band energies, 3 runs (6 atoms, 75 k-points): from 5 s (bands at 13 k-points) to 11 s (bands at 64 k-points) on 4 vCPUs (AMD EPYC), summing to 22 s.", "Together these used 3.2 vCPU-minutes."]}}